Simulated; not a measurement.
{"formula": "SrIr2CuGa4", "space_group": "R-3m", "property": "Mössbauer parameters", "of": {"nucleus": "193Ir"}, "method": {"name": "r²SCAN", "program": "dft", "known_error": "These runs use's own PAW data, which differ from the ground state's."}, "notes": ["Spin–orbit coupling is left out, which can move the gradients at and beside Ir. In our tests it moved some heavy elements' by next to nothing, and Bi's in Bi₂Se₃ by over half.", "The line was fitted to shifts from −2.26 to +0.26 mm/s, so one outside that range may be further off."], "values": {"sites": {"Ir": {"isomer_shift_mm_per_s": 0.37, "quadrupole_splitting_mm_per_s": 0.97, "Vzz_1e21_V_per_m2": 6.27, "asymmetry": 0, "Vzz_axis": "along c (towards a neighbouring Ga)"}}}, "structure": {"cell": {"a": 4.238, "c": 27.689}, "sites": [["Sr", "3a", 0, 0, 0], ["Ir", "6c", 0, 0, 0.2249], ["Cu", "3b", 0, 0, 0.5], ["Ga", "6c", 0, 0, 0.1322], ["Ga", "6c", 0, 0, 0.4076]], "relaxed_in": "r²SCAN", "starting_structure": "a calculated one from the Alexandria database"}, "ground_state": {"method": "r²SCAN", "program": "dft", "energy_above_hull_meV_per_atom": 103, "magnetic_order": "none"}, "notes_on_the_results": {"notes": ["The parameters are for atoms at rest. Velocities are for the γ ray of 73 keV. The splitting has the sign of eQVzz, for the ground level's tabulated quadrupole moment Q of +751 mb (Stone, IAEA, INDC(NDS)-0833, 2021).", "At Ir, a coarser mesh of k-points changes the quadrupole splitting by 0.06 mm/s.", "By Löwdin's projections in the DFT code, Ir's d orbitals hold 8.18 electrons, and dxy + dx²−y² − (dxz + dyz)/2 − dz² is −0.05, with z along the axis of Vzz. These counts move charge from anions to cations, so they compare only between sites with like neighbours, and to about 0.03 electron. A positive imbalance makes Vzz more positive, but uneven p orbitals, which aren't counted, often outweigh it.", "The isomer shift is against Ir metal, from the density at the nucleus by a straight line that is fitted to the measured shifts of 7 sites. So few sites make the known error itself unsure, and five of them are complex ions, which we calculated in salts of our own choice."]}, "run_times": {"this_property": ["r²SCAN single point with electric field gradients (8 atoms, 3,267 k-points): 2.5 min on 4 vCPUs (Intel Xeon).", "r²SCAN single point with electric field gradients on a coarser k-mesh as a check (8 atoms, 1,350 k-points): 32 s on 4 vCPUs (Intel Xeon).", "r²SCAN single point (8 atoms, 722 k-points): 28 s on 4 vCPUs (Intel Xeon).", "Together these used 14 vCPU-minutes."]}}